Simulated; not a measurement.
{"formula": "Na2S2O3", "space_group": "P2_1/c", "property": "orbital make-up of the electronic states", "method": {"name": "r²SCAN, with Löwdin's projections of the states", "program": "our DFT code", "known_error": "In our tests on 61 crystals, our DFT code and VASP agreed within 0.05 eV on a centre and 1 point on a share nine times in ten, but another choice of orbitals often changes a share by 10 to 60% of itself, and typically moves a centre by 0.1 eV, or by 0.3 for an early metal's d and 0.7 for a metal's p."}, "notes": ["Our DFT code projects the states on free atoms' orbitals, made orthogonal by Löwdin's method, and our own script averages over energy, so counts and shares are approximate.", "A shell's centre is the mean energy of the middle 80% of its filled states, over all its element's atoms, and its marks are the means around their 10% and 90% points. Its count includes its share of the bonds, so a formally empty shell has one too.", "What a shell has below the lowest energy that is counted, as in the 2s bands of N, O and F, is left out, so its count can be short.", "Energies are from the valence-band top, and states are counted down to −12 eV. A shell may have gaps between its marks, so its centre is a mean and needn't be a level. Weight in a distant band can pull a mark far out, and the centre too.", "The shares of the highest filled and the lowest empty state are means over any states that are degenerate with them. Those within 0.3 eV can differ, since a flatter band nearby can outweigh that state.", "The remaining notes are on the crystal's structure and ground state.", "The gap in r²SCAN is typically 20 to 30% too narrow, by our tests."], "caution": "Some of these results are doubtful; see the notes after them.", "structure": {"cell": {"a": 8.48, "b": 8.077, "c": 6.4, "beta": 96.81}, "sites": [["Na", "4e", 0.0464, 0.1967, 0.1236], ["Na", "4e", 0.4177, 0.6261, 0.7046], ["S", "4e", 0.2331, 0.5479, 0.2044], ["S", "4e", 0.2883, 0.1047, 0.4753], ["O", "4e", 0.1182, 0.0372, 0.824], ["O", "4e", 0.1634, 0.7041, 0.1163], ["O", "4e", 0.3834, 0.5857, 0.3394]], "relaxed_in": "r²SCAN", "starting_structure": "a measured one from the Crystallography Open Database"}, "values": {"filled_shells": {"S 3p": {"electrons_per_atom": 3.0, "centre_eV": -2.15, "lower_mark_eV": -6.5, "upper_mark_eV": -0.1}, "O 2p": {"electrons_per_atom": 4.9, "centre_eV": -3.5, "lower_mark_eV": -6.9, "upper_mark_eV": -1.1}}, "shares_within_0.3_eV_of_the_valence_band_top_percent": {"S 3p": 79, "O 2p": 18, "the rest": 2}, "shares_within_0.3_eV_of_the_conduction_band_bottom_percent": {"S 3p": 47, "O 2p": 10, "the rest": 43}, "shares_of_the_highest_filled_state_percent": {"S 3p": 80, "O 2p": 18, "the rest": 2}, "shares_of_the_lowest_empty_state_percent": {"S 3p": 19, "O 2p": 5, "the rest": 76}}, "ground_state": {"method": "r²SCAN", "program": "our DFT code", "energy_above_hull_meV_per_atom": 44, "magnetic_order": "none"}, "notes_on_the_results": {"notes": ["The rest of the states lies in shells that aren't named, such as most elements' outer s, or in no orbital, as between the atoms. At the conduction-band bottom it is so large that the named shells are a poor description. Most metals' empty p shells aren't projected on, so their neighbours' counts and shares take in part of that weight."]}, "run_times": {"this_property": ["Our DFT code, r²SCAN single point with density of states (28 atoms, 36 k-points, 441-point k-mesh for the density of states): 52 s on 16 vCPUs (AMD EPYC)."]}}